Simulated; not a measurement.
{"material": "Li(110) on W₂B(101) (CuAl₂ structure)", "family": "metal films on borides", "design": {"metal": "Li(110)", "substrate": "W2B(101)"}, "interface": "Li(110) on W₂B(101) (CuAl₂ structure)", "metal_structure": "bcc", "model": "A clean film on a clean face, at 0 K. It is strained to a common cell with at least six of its atoms to a layer, and never to a smaller one or a multiple of that, even where the two lattices match, so it usually meets the face at many different sites. The work of adhesion is the work to part them, or twice the metal's surface energy if that is less. The contact angle follows from it by the Young–Dupré equation.", "method": "r²SCAN+rVV10 with PAW at 450 eV, in the DFT code. The learned potential PET-MAD searched for the face's reconstruction and the film's placing, and DFT relaxed the lowest that it found, with the ceramic's lower half held and the film's outer layers rigid. There is no dipole correction. Each material's crystal and surface energy, and an insulator's band edges, were calculated once beforehand, and aren't among this design's timed runs.", "check_against_measurements": {"summary": "The work of adhesion was compared with published wetting, mostly read at second hand (Samsonov 1973, Passerone 2006 and 2007, and others). Nearly all is of liquid drops, whose works were divided by 0.78, the median ratio of the liquids' measured tensions to the calculated surface energies. On 18 pairs, changes were 1.21 J/m² off, against 1.36 for predicting none. All 18 were calculated to wet fully, though 13 were measured at over 90°, perhaps on oxidised faces. Each value is then twice the metal's surface energy, whatever the substrate. With one disputed pair, Cu on TiB₂, the method is no better than predicting no change. The height is unchecked. Those pairs are all on TiB₂, ZrB₂ and HfB₂, so the other borides are unchecked, as are films of Sb, Bi and compounds.", "properties": {"work of adhesion": {"bar": "missed, with an error in a change of 1.21 J/m² where at most 0.45 was allowed, and 55% of signs right where 80% were needed", "least_change_taken_as_resolved": "1.3 J/m²"}}}, "caution": "Some of these results are doubtful; see the notes after them.", "work_of_adhesion_J_per_m2": 1.1, "work_to_part_J_per_m2": 2.56, "work_to_part_before_sides_relax_J_per_m2": 3.01, "work_to_part_by_PET_MAD_J_per_m2": 2.25, "given_back_as_sides_relax_J_per_m2": {"film": 0.39, "ceramic": 0.07}, "contact_angle_degrees": 0, "metal_surface_energy_J_per_m2": 0.55, "ceramic_surface_energy_mean_of_both_faces_J_per_m2": 3.9, "first_layer_above_highest_ceramic_atom_angstrom": 1.69, "first_layer_to_nearest_ceramic_atom": {"Li–W": {"least_angstrom": 2.63, "mean_angstrom": 2.75, "film_atoms": 12, "film_atoms_near_the_least": 12, "near_means_within_angstrom": 0.35}, "Li–B": {"least_angstrom": 2.2, "mean_angstrom": 2.49, "film_atoms": 12, "film_atoms_near_the_least": 10, "near_means_within_angstrom": 0.35}}, "in_the_top_angstrom_of_a_cell_of_the_bare_face": "2 W and 1 B", "area_angstrom2": 101.4, "film_principal_strains": [0.0093, -0.0192], "angle_as_laid_between_film_shortest_in_plane_bond_and_face_shortest_repeat_degrees": 7.1, "k_mesh": [3, 3, 1], "crystals": ["W₂B is indexed in I4/mcm, with a = 5.551 Å, c = 4.748 Å, as DFT relaxed it. It started from the Crystallography Open Database's entry 1511333, which PET-MAD relaxed first."], "structure_relaxed_by_PET_MAD": {"cell_angstrom": [[2.13, 8.839, 0.0], [-10.403, 4.42, 0.0], [0.0, 0.0, 29.41]], "elements": ["W", "W", "W", "W", "W", "B", "B", "B", "B", "B", "W", "W", "W", "W", "W", "W", "W", "W", "W", "W", "B", "B", "B", "B", "B", "W", "W", "W", "W", "W", "W", "W", "W", "W", "W", "B", "B", "B", "B", "B", "W", "W", "W", "W", "W", "W", "W", "W", "W", "W", "B", "B", "B", "B", "B", "W", "W", "W", "W", "W", "W", "W", "W", "W", "W", "B", "B", "B", "B", "B", "W", "W", "W", "W", "W", "W", "W", "W", "W", "W", "B", "B", "B", "B", "B", "W", "W", "W", "W", "W", "Li", "Li", "Li", "Li", "Li", "Li", "Li", "Li", "Li", "Li", "Li", "Li", "Li", "Li", "Li", "Li", "Li", "Li", "Li", "Li", "Li", "Li", "Li", "Li", "Li", "Li", "Li", "Li", "Li", "Li", "Li", "Li", "Li", "Li", "Li", "Li", "Li", "Li", "Li", "Li", "Li", "Li", "Li", "Li", "Li", "Li", "Li", "Li"], "positions_angstrom": [[-3.309, 8.253, 5.5], [-6.668, 3.834, 5.5], [-7.897, 8.253, 5.5], [1.278, 8.253, 5.5], [-2.08, 3.834, 5.5], [-5.526, 7.701, 5.567], [-6.755, 12.121, 5.567], [0.29, 3.282, 5.567], [-0.939, 7.701, 5.567], [-4.297, 3.282, 5.567], [-4.447, 5.588, 5.92], [-5.675, 10.007, 5.92], [-9.034, 5.588, 5.92], [0.141, 5.588, 5.92], [-1.088, 10.007, 5.92], [-2.14, 6.293, 7.037], [-3.369, 10.713, 7.037], [-6.728, 6.293, 7.037], [-7.956, 10.713, 7.037], [-0.912, 1.873, 7.037], [-6.781, 8.662, 7.468], [-8.009, 13.082, 7.468], [-0.965, 4.243, 7.468], [-2.193, 8.662, 7.468], [-5.552, 4.243, 7.468], [-4.476, 8.066, 7.722], [-7.834, 3.646, 7.722], [-9.063, 8.066, 7.722], [0.112, 8.066, 7.722], [-3.247, 3.646, 7.722], [-4.463, 5.702, 8.917], [-5.691, 10.122, 8.917], [-9.05, 5.702, 8.917], [0.125, 5.702, 8.917], [-1.104, 10.122, 8.917], [-2.171, 5.136, 9.205], [-3.4, 9.555, 9.205], [-6.758, 5.136, 9.205], [-7.987, 9.555, 9.205], [-0.942, 0.716, 9.205], [-2.247, 7.495, 9.494], [-5.606, 3.076, 9.494], [-6.834, 7.495, 9.494], [-8.063, 11.915, 9.494], [-1.018, 3.076, 9.494], [-4.545, 8.104, 10.749], [-7.905, 3.682, 10.75], [-9.138, 8.103, 10.748], [0.038, 8.106, 10.748], [-3.321, 3.684, 10.751], [-3.358, 6.029, 10.994], [-4.582, 10.447, 10.981], [-7.944, 6.022, 10.978], [1.224, 6.027, 10.99], [-2.134, 1.605, 10.997], [-5.661, 5.498, 11.33], [-6.889, 9.922, 11.321], [0.152, 1.081, 11.323], [-1.078, 5.494, 11.324], [-2.304, 9.916, 11.328], [-2.347, 7.548, 12.524], [-5.711, 3.131, 12.522], [-6.947, 7.548, 12.504], [-8.169, 11.967, 12.508], [-1.128, 3.125, 12.512], [-4.712, 7.026, 12.901], [-5.943, 11.446, 12.915], [-9.304, 7.026, 12.917], [-0.109, 7.008, 12.888], [-3.47, 2.596, 12.905], [-3.455, 4.963, 13.16], [-4.674, 9.392, 13.142], [-8.042, 4.97, 13.143], [1.149, 4.964, 13.148], [-0.096, 9.368, 13.171], [-5.78, 5.537, 14.382], [-6.993, 9.936, 14.369], [0.03, 1.1, 14.363], [-1.168, 5.509, 14.351], [-2.403, 9.951, 14.384], [-5.722, 7.858, 14.487], [-6.954, 12.258, 14.501], [0.106, 3.417, 14.507], [-1.153, 7.844, 14.604], [-4.497, 3.439, 14.558], [-3.437, 7.37, 14.796], [-6.782, 2.962, 14.804], [-7.996, 7.344, 14.799], [1.168, 7.349, 14.805], [-2.193, 2.956, 14.813], [-0.01, 9.4, 16.191], [2.158, 11.52, 16.667], [-2.27, 11.399, 16.712], [-4.812, 9.481, 16.088], [1.144, 15.473, 16.713], [-1.394, 13.886, 16.113], [-3.975, 13.442, 17.088], [-6.232, 13.838, 16.103], [-0.341, 17.505, 17.033], [-3.666, 16.096, 16.631], [-7.086, 18.232, 16.164], [-4.815, 20.3, 16.652], [1.28, 7.365, 18.375], [2.203, 9.999, 18.938], [-0.729, 10.15, 19.006], [-3.883, 9.977, 18.998], [2.814, 13.328, 19.133], [0.115, 12.934, 18.222], [-2.638, 12.773, 19.34], [-5.764, 12.321, 19.092], [0.724, 15.978, 19.36], [-2.056, 15.662, 18.754], [-5.524, 15.399, 18.735], [-4.687, 18.204, 18.66], [0.413, 8.77, 21.454], [1.123, 11.716, 21.454], [-1.833, 11.348, 21.454], [-4.789, 10.98, 21.454], [1.833, 14.663, 21.454], [-1.123, 14.294, 21.454], [-4.079, 13.926, 21.454], [-7.034, 13.558, 21.454], [-0.413, 17.241, 21.454], [-3.369, 16.872, 21.454], [-6.325, 16.504, 21.454], [-5.615, 19.45, 21.454], [1.536, 7.481, 23.91], [2.246, 10.427, 23.91], [-0.71, 10.059, 23.91], [-3.666, 9.69, 23.91], [2.956, 13.374, 23.91], [-0.0, 13.005, 23.91], [-2.956, 12.637, 23.91], [-5.912, 12.269, 23.91], [0.71, 15.952, 23.91], [-2.246, 15.583, 23.91], [-5.202, 15.215, 23.91], [-4.492, 18.161, 23.91]]}, "structure_relaxed_by_DFT": {"cell_angstrom": [[2.13, 8.839, 0.0], [-10.403, 4.42, 0.0], [0.0, 0.0, 29.41]], "elements": ["W", "W", "W", "W", "W", "B", "B", "B", "B", "B", "W", "W", "W", "W", "W", "W", "W", "W", "W", "W", "B", "B", "B", "B", "B", "W", "W", "W", "W", "W", "W", "W", "W", "W", "W", "B", "B", "B", "B", "B", "W", "W", "W", "W", "W", "W", "W", "W", "W", "W", "B", "B", "B", "B", "B", "W", "W", "W", "W", "W", "W", "W", "W", "W", "W", "B", "B", "B", "B", "B", "W", "W", "W", "W", "W", "W", "W", "W", "W", "W", "B", "B", "B", "B", "B", "W", "W", "W", "W", "W", "Li", "Li", "Li", "Li", "Li", "Li", "Li", "Li", "Li", "Li", "Li", "Li", "Li", "Li", "Li", "Li", "Li", "Li", "Li", "Li", "Li", "Li", "Li", "Li", "Li", "Li", "Li", "Li", "Li", "Li", "Li", "Li", "Li", "Li", "Li", "Li", "Li", "Li", "Li", "Li", "Li", "Li", "Li", "Li", "Li", "Li", "Li", "Li"], "positions_angstrom": [[-3.309, 8.253, 5.5], [-6.668, 3.834, 5.5], [-7.897, 8.253, 5.5], [1.278, 8.253, 5.5], [-2.08, 3.834, 5.5], [-5.526, 7.701, 5.567], [-6.755, 12.121, 5.567], [0.29, 3.282, 5.567], [-0.939, 7.701, 5.567], [-4.297, 3.282, 5.567], [-4.447, 5.588, 5.92], [-5.675, 10.007, 5.92], [-9.034, 5.588, 5.92], [0.141, 5.588, 5.92], [-1.088, 10.007, 5.92], [-2.14, 6.293, 7.037], [-3.369, 10.713, 7.037], [-6.728, 6.293, 7.037], [-7.956, 10.713, 7.037], [-0.912, 1.873, 7.037], [-6.781, 8.662, 7.468], [-8.009, 13.082, 7.468], [-0.965, 4.243, 7.468], [-2.193, 8.662, 7.468], [-5.552, 4.243, 7.468], [-4.476, 8.066, 7.722], [-7.834, 3.646, 7.722], [-9.063, 8.066, 7.722], [0.112, 8.066, 7.722], [-3.247, 3.646, 7.722], [-4.463, 5.702, 8.917], [-5.691, 10.122, 8.917], [-9.05, 5.702, 8.917], [0.125, 5.702, 8.917], [-1.104, 10.122, 8.917], [-2.171, 5.136, 9.205], [-3.4, 9.555, 9.205], [-6.758, 5.136, 9.205], [-7.987, 9.555, 9.205], [-0.942, 0.716, 9.205], [-2.247, 7.495, 9.494], [-5.606, 3.076, 9.494], [-6.834, 7.495, 9.494], [-8.063, 11.915, 9.494], [-1.018, 3.076, 9.494], [-4.54, 8.113, 10.74], [-7.9, 3.692, 10.736], [-9.134, 8.111, 10.738], [0.041, 8.117, 10.739], [-3.316, 3.695, 10.743], [-3.36, 6.029, 10.981], [-4.586, 10.447, 10.971], [-7.947, 6.021, 10.965], [1.221, 6.026, 10.971], [-2.138, 1.605, 10.98], [-5.665, 5.517, 11.316], [-6.893, 9.938, 11.31], [0.147, 1.098, 11.311], [-1.082, 5.51, 11.315], [-2.308, 9.933, 11.318], [-2.344, 7.546, 12.508], [-5.707, 3.133, 12.5], [-6.949, 7.552, 12.479], [-8.17, 11.969, 12.484], [-1.132, 3.123, 12.49], [-4.707, 7.043, 12.894], [-5.932, 11.464, 12.896], [-9.293, 7.048, 12.901], [-0.095, 7.025, 12.871], [-3.462, 2.614, 12.894], [-3.451, 4.966, 13.142], [-4.668, 9.395, 13.124], [-8.036, 4.971, 13.126], [1.153, 4.968, 13.129], [-0.096, 9.368, 13.152], [-5.779, 5.54, 14.359], [-6.979, 9.939, 14.333], [0.05, 1.101, 14.315], [-1.155, 5.508, 14.319], [-2.396, 9.946, 14.356], [-5.734, 7.863, 14.467], [-6.977, 12.266, 14.482], [0.092, 3.418, 14.478], [-1.174, 7.851, 14.613], [-4.514, 3.44, 14.544], [-3.452, 7.426, 14.787], [-6.802, 3.03, 14.788], [-8.008, 7.386, 14.782], [1.147, 7.396, 14.785], [-2.213, 3.004, 14.8], [-0.021, 9.429, 16.188], [2.139, 11.528, 16.606], [-2.32, 11.428, 16.669], [-4.83, 9.514, 16.077], [1.13, 15.478, 16.69], [-1.435, 13.903, 16.088], [-3.997, 13.479, 17.096], [-6.284, 13.845, 16.118], [-0.336, 17.534, 17.03], [-3.717, 16.133, 16.593], [-7.112, 18.254, 16.159], [-4.871, 20.303, 16.61], [1.282, 7.41, 18.442], [2.201, 10.08, 18.918], [-0.75, 10.209, 18.982], [-3.887, 9.95, 18.984], [2.773, 13.29, 19.114], [0.086, 12.972, 18.129], [-2.686, 12.766, 19.32], [-5.78, 12.284, 19.068], [0.7, 16.024, 19.33], [-2.067, 15.639, 18.721], [-5.44, 15.34, 18.826], [-4.743, 18.168, 18.576], [0.406, 8.78, 21.448], [1.116, 11.726, 21.448], [-1.84, 11.358, 21.448], [-4.796, 10.99, 21.448], [1.826, 14.672, 21.448], [-1.13, 14.304, 21.448], [-4.086, 13.936, 21.448], [-7.042, 13.568, 21.448], [-0.42, 17.25, 21.448], [-3.376, 16.882, 21.448], [-6.332, 16.514, 21.448], [-5.622, 19.46, 21.448], [1.529, 7.491, 23.905], [2.239, 10.437, 23.905], [-0.717, 10.069, 23.905], [-3.673, 9.7, 23.905], [2.949, 13.383, 23.905], [-0.007, 13.015, 23.905], [-2.963, 12.647, 23.905], [-5.918, 12.278, 23.905], [0.703, 15.962, 23.905], [-2.253, 15.593, 23.905], [-5.209, 15.225, 23.905], [-4.499, 18.171, 23.905]]}, "work_of_adhesion_is_capped": "The calculated work to part is larger than the metal's own work of cohesion, so the work of adhesion is the latter. The work to part is the interface's, and a margin of under about 0.1 J/m² doesn't settle which would break first.", "notes_on_the_results": {"warnings": ["The first layer's atoms have moved sideways against one another by 1.0 Å in rms, so that layer has turned or rearranged under the rest of the film, and the results are for that structure. In PET-MAD this placing takes 2.25 J/m² to part, against a median of 2.25 for all 16."]}, "run_times": ["search of a film's placings with PET-MAD (138 atoms): 288 s on 16 vCPUs (AMD EPYC).", "r²SCAN+rVV10 relaxation of a slab, 5 runs (48 to 138 atoms): 30 to 732 s each on 16 vCPUs (AMD EPYC, Intel Xeon)."]}